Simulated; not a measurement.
{"material": "amorphous Zr₀.₉Hf₀.₁O₂ on GaN", "family": "amorphous insulators on GaN and silicon carbide", "design": {"channel": "GaN", "host": "Zr", "guest": "Hf", "share": 0.1, "nitrogen": 0}, "what": "one periodic stack of amorphous Zr₀.₉Hf₀.₁O₂ and GaN(0001), with two interfaces", "formula": "Ga120Hf4Zr31H18N120O79", "method": "Quenched from the melt with the learned potential PET-MAD, and partly relaxed in r²SCAN with the channel's inner planes held. The barriers use this stack's line-up, HSE06 edges for the channel, and dielectric-dependent PBE0 edges for the vibrating glass. The channel is two mirrored halves, whose backs are capped with hydrogen and face each other across a gap.", "check_against_measurements": {"summary": "Barriers for holes were compared with 18 photoemission values from three groups, mostly of simple oxides on GaN. A change of insulator within one group's values was 0.63 eV off, against 1.03 eV for predicting no change, but among the metal oxides alone it was hardly better than predicting no change. Barriers for electrons failed the same check (1.6 eV off, no better than no change), and oxynitrides, the interface's own dipole and the other properties are unchecked.", "properties": {"barrier for holes": {"bar": "missed, with an error in a change of 0.63 eV, where 0.5 was allowed and predicting no change gives 1.03", "least_change_taken_as_resolved": "0.65 eV"}}, "failed": {"barrier for electrons": "an error in a change of 1.63 eV, against a bar of 0.50 and 1.60 for predicting no change"}}, "caveats": ["The hybrid's gaps of these glasses can miss those of real films by about 2 eV either way. Silica's is 9.9 eV against a measured 8.9 (Afanas'ev and Stesmans, 2000), and MgO's barriers on GaN are 2.3 eV for holes and 0.1 for electrons, against a measured 1.2 and 2.8 (Supardan and colleagues, 2019)."], "caution": "Some of these results are doubtful; see the notes after them.", "against_photoemission": "This very pair wasn't compared. In the check's ZrO₂ on GaN, the insulator's conduction edge over the channel's valence edge is 0.32 eV below one group's measured value, and the barrier for holes is 0.75 eV above one group's measured value. This design may miss by another amount.", "quench_ps": 13.8, "barriers_ev": {"electrons": 1.749, "holes": 0.677}, "r2scan_gap_at_one_k_point_ev": 2.325, "largest_force_left_ev_angstrom": 0.391, "structure_from_learned_potential": {"lattice_angstrom": [[9.567, 5.524, 0.0], [-9.567, 5.524, 0.0], [0.0, 0.0, 46.987]], "sites_fractional": [["Ga", 0.0044, 0.5011, 0.599], ["Ga", 0.1695, 0.8331, 0.596], ["Ga", 0.0039, 0.0041, 0.5969], ["Ga", 0.1699, 0.3353, 0.5969], ["Ga", 0.3347, 0.6648, 0.5972], ["Ga", 0.3337, 0.1666, 0.5944], ["Ga", 0.5016, 0.4985, 0.5969], ["Ga", 0.6664, 0.8334, 0.5961], ["Ga", 0.4994, 0.0038, 0.5983], ["Ga", 0.6728, 0.3348, 0.5958], ["Ga", 0.8392, 0.6691, 0.5989], ["Ga", 0.8356, 0.1685, 0.5967], ["N", 0.1679, 0.665, 0.5836], ["N", 0.3335, 0.9999, 0.5824], ["N", 0.1676, 0.1691, 0.5826], ["N", 0.3368, 0.4991, 0.5829], ["N", 0.5, 0.8359, 0.5845], ["N", 0.5041, 0.3335, 0.5832], ["N", 0.6704, 0.6669, 0.5843], ["N", 0.8344, 0.0004, 0.5836], ["N", 0.6678, 0.1657, 0.5834], ["N", 0.8393, 0.503, 0.584], ["N", 0.0027, 0.8367, 0.584], ["N", 0.0028, 0.3355, 0.584], ["Ga", 0.1664, 0.6658, 0.5421], ["Ga", 0.3335, 0.9996, 0.5414], ["Ga", 0.1663, 0.167, 0.5414], ["Ga", 0.3338, 0.4997, 0.5417], ["Ga", 0.4996, 0.8339, 0.5424], ["Ga", 0.5008, 0.3337, 0.5416], ["Ga", 0.6676, 0.6665, 0.5423], ["Ga", 0.8337, 0.0002, 0.5419], ["Ga", 0.6664, 0.166, 0.5419], ["Ga", 0.8349, 0.501, 0.5423], ["Ga", 0.0001, 0.8337, 0.5422], ["Ga", 0.0005, 0.3342, 0.5422], ["N", 0.0, 0.5, 0.5282], ["N", 0.1667, 0.8333, 0.5282], ["N", 0.0, 0.0, 0.5282], ["N", 0.1667, 0.3333, 0.5282], ["N", 0.3333, 0.6667, 0.5282], ["N", 0.3333, 0.1667, 0.5282], ["N", 0.5, 0.5, 0.5282], ["N", 0.6667, 0.8333, 0.5282], ["N", 0.5, 0.0, 0.5282], ["N", 0.6667, 0.3333, 0.5282], ["N", 0.8333, 0.6667, 0.5282], ["N", 0.8333, 0.1667, 0.5282], ["Ga", 0.0, 0.5, 0.4866], ["Ga", 0.1667, 0.8333, 0.4866], ["Ga", 0.0, 0.0, 0.4866], ["Ga", 0.1667, 0.3333, 0.4866], ["Ga", 0.3333, 0.6667, 0.4866], ["Ga", 0.3333, 0.1667, 0.4866], ["Ga", 0.5, 0.5, 0.4866], ["Ga", 0.6667, 0.8333, 0.4866], ["Ga", 0.5, 0.0, 0.4866], ["Ga", 0.6667, 0.3333, 0.4866], ["Ga", 0.8333, 0.6667, 0.4866], ["Ga", 0.8333, 0.1667, 0.4866], ["N", 0.1667, 0.6667, 0.473], ["N", 0.3333, 1.0, 0.473], ["N", 0.1667, 0.1667, 0.473], ["N", 0.3333, 0.5, 0.473], ["N", 0.5, 0.8333, 0.473], ["N", 0.5, 0.3333, 0.473], ["N", 0.6667, 0.6667, 0.473], ["N", 0.8333, 1.0, 0.473], ["N", 0.6667, 0.1667, 0.473], ["N", 0.8333, 0.5, 0.473], ["N", 0.0, 0.8333, 0.473], ["N", 1.0, 0.3333, 0.473], ["Ga", 0.1667, 0.6667, 0.4313], ["Ga", 0.3333, 1.0, 0.4313], ["Ga", 0.1667, 0.1667, 0.4313], ["Ga", 0.3333, 0.5, 0.4313], ["Ga", 0.5, 0.8333, 0.4313], ["Ga", 0.5, 0.3333, 0.4313], ["Ga", 0.6667, 0.6667, 0.4313], ["Ga", 0.8333, 1.0, 0.4313], ["Ga", 0.6667, 0.1667, 0.4313], ["Ga", 0.8333, 0.5, 0.4313], ["Ga", 0.0, 0.8333, 0.4313], ["Ga", 1.0, 0.3333, 0.4313], ["N", 0.0, 0.5, 0.4177], ["N", 0.1667, 0.8333, 0.4177], ["N", 0.0, 0.0, 0.4177], ["N", 0.1667, 0.3333, 0.4177], ["N", 0.3333, 0.6667, 0.4177], ["N", 0.3333, 0.1667, 0.4177], ["N", 0.5, 0.5, 0.4177], ["N", 0.6667, 0.8333, 0.4177], ["N", 0.5, 0.0, 0.4177], ["N", 0.6667, 0.3333, 0.4177], ["N", 0.8333, 0.6667, 0.4177], ["N", 0.8333, 0.1667, 0.4177], ["Ga", 0.0, 0.5, 0.376], ["Ga", 0.1667, 0.8333, 0.376], ["Ga", 0.0, 0.0, 0.376], ["Ga", 0.1667, 0.3333, 0.376], ["Ga", 0.3333, 0.6667, 0.376], ["Ga", 0.3333, 0.1667, 0.376], ["Ga", 0.5, 0.5, 0.376], ["Ga", 0.6667, 0.8333, 0.376], ["Ga", 0.5, 0.0, 0.376], ["Ga", 0.6667, 0.3333, 0.376], ["Ga", 0.8333, 0.6667, 0.376], ["Ga", 0.8333, 0.1667, 0.376], ["N", 0.1667, 0.6667, 0.3624], ["N", 0.3333, 1.0, 0.3624], ["N", 0.1667, 0.1667, 0.3624], ["N", 0.3333, 0.5, 0.3624], ["N", 0.5, 0.8333, 0.3624], ["N", 0.5, 0.3333, 0.3624], ["N", 0.6667, 0.6667, 0.3624], ["N", 0.8333, 1.0, 0.3624], ["N", 0.6667, 0.1667, 0.3624], ["N", 0.8333, 0.5, 0.3624], ["N", 0.0, 0.8333, 0.3624], ["N", 1.0, 0.3333, 0.3624], ["H", 0.3333, 1.0, 0.3407], ["H", 0.1667, 0.1667, 0.3407], ["H", 0.3333, 0.5, 0.3407], ["H", 0.5, 0.8333, 0.3407], ["H", 0.6667, 0.6667, 0.3407], ["H", 0.6667, 0.1667, 0.3407], ["H", 0.8333, 0.5, 0.3407], ["H", 0.0, 0.8333, 0.3407], ["H", 1.0, 0.3333, 0.3407], ["Ga", 0.9976, 0.4982, 0.9993], ["Ga", 0.167, 0.8355, 0.9963], ["Ga", 0.0018, 0.0026, 0.9981], ["Ga", 0.1664, 0.3322, 0.9997], ["Ga", 0.3342, 0.6679, 0.0069], ["Ga", 0.3306, 0.1648, 0.9992], ["Ga", 0.5034, 0.5019, 0.0017], ["Ga", 0.6687, 0.8359, 0.0009], ["Ga", 0.4981, 0.0012, 0.9988], ["Ga", 0.6687, 0.3334, 0.0003], ["Ga", 0.8344, 0.6677, 0.9994], ["Ga", 0.8352, 0.1668, 0.0019], ["N", 0.1663, 0.6688, 0.0124], ["N", 0.3313, 0.9984, 0.0127], ["N", 0.167, 0.1663, 0.0138], ["N", 0.3345, 0.5009, 0.0138], ["N", 0.5001, 0.8368, 0.0139], ["N", 0.499, 0.3311, 0.0135], ["N", 0.6695, 0.6685, 0.0144], ["N", 0.8362, 0.9997, 0.014], ["N", 0.6642, 0.1652, 0.014], ["N", 0.8324, 0.5011, 0.0138], ["N", 0.0019, 0.834, 0.0122], ["N", 0.0024, 0.3359, 0.0138], ["Ga", 0.1646, 0.6675, 0.0553], ["Ga", 0.3327, 0.9996, 0.0544], ["Ga", 0.1666, 0.1659, 0.055], ["Ga", 0.3332, 0.4983, 0.0561], ["Ga", 0.5018, 0.8359, 0.056], ["Ga", 0.4998, 0.3321, 0.0551], ["Ga", 0.6679, 0.6671, 0.0555], ["Ga", 0.8348, 1.0, 0.0553], ["Ga", 0.666, 0.1665, 0.0553], ["Ga", 0.8328, 0.5003, 0.0551], ["Ga", 0.0005, 0.8339, 0.0542], ["Ga", 0.0006, 0.334, 0.0552], ["N", 0.0, 0.5, 0.0689], ["N", 0.1667, 0.8333, 0.0689], ["N", 0.0, 0.0, 0.0689], ["N", 0.1667, 0.3333, 0.0689], ["N", 0.3333, 0.6667, 0.0689], ["N", 0.3333, 0.1667, 0.0689], ["N", 0.5, 0.5, 0.0689], ["N", 0.6667, 0.8333, 0.0689], ["N", 0.5, 0.0, 0.0689], ["N", 0.6667, 0.3333, 0.0689], ["N", 0.8333, 0.6667, 0.0689], ["N", 0.8333, 0.1667, 0.0689], ["Ga", 0.0, 0.5, 0.1105], ["Ga", 0.1667, 0.8333, 0.1105], ["Ga", 0.0, 0.0, 0.1105], ["Ga", 0.1667, 0.3333, 0.1105], ["Ga", 0.3333, 0.6667, 0.1105], ["Ga", 0.3333, 0.1667, 0.1105], ["Ga", 0.5, 0.5, 0.1105], ["Ga", 0.6667, 0.8333, 0.1105], ["Ga", 0.5, 0.0, 0.1105], ["Ga", 0.6667, 0.3333, 0.1105], ["Ga", 0.8333, 0.6667, 0.1105], ["Ga", 0.8333, 0.1667, 0.1105], ["N", 0.1667, 0.6667, 0.1242], ["N", 0.3333, 1.0, 0.1242], ["N", 0.1667, 0.1667, 0.1242], ["N", 0.3333, 0.5, 0.1242], ["N", 0.5, 0.8333, 0.1242], ["N", 0.5, 0.3333, 0.1242], ["N", 0.6667, 0.6667, 0.1242], ["N", 0.8333, 1.0, 0.1242], ["N", 0.6667, 0.1667, 0.1242], ["N", 0.8333, 0.5, 0.1242], ["N", 0.0, 0.8333, 0.1242], ["N", 1.0, 0.3333, 0.1242], ["Ga", 0.1667, 0.6667, 0.1658], ["Ga", 0.3333, 1.0, 0.1658], ["Ga", 0.1667, 0.1667, 0.1658], ["Ga", 0.3333, 0.5, 0.1658], ["Ga", 0.5, 0.8333, 0.1658], ["Ga", 0.5, 0.3333, 0.1658], ["Ga", 0.6667, 0.6667, 0.1658], ["Ga", 0.8333, 1.0, 0.1658], ["Ga", 0.6667, 0.1667, 0.1658], ["Ga", 0.8333, 0.5, 0.1658], ["Ga", 0.0, 0.8333, 0.1658], ["Ga", 1.0, 0.3333, 0.1658], ["N", 0.0, 0.5, 0.1794], ["N", 0.1667, 0.8333, 0.1794], ["N", 0.0, 0.0, 0.1794], ["N", 0.1667, 0.3333, 0.1794], ["N", 0.3333, 0.6667, 0.1794], ["N", 0.3333, 0.1667, 0.1794], ["N", 0.5, 0.5, 0.1794], ["N", 0.6667, 0.8333, 0.1794], ["N", 0.5, 0.0, 0.1794], ["N", 0.6667, 0.3333, 0.1794], ["N", 0.8333, 0.6667, 0.1794], ["N", 0.8333, 0.1667, 0.1794], ["Ga", 0.0, 0.5, 0.2211], ["Ga", 0.1667, 0.8333, 0.2211], ["Ga", 0.0, 0.0, 0.2211], ["Ga", 0.1667, 0.3333, 0.2211], ["Ga", 0.3333, 0.6667, 0.2211], ["Ga", 0.3333, 0.1667, 0.2211], ["Ga", 0.5, 0.5, 0.2211], ["Ga", 0.6667, 0.8333, 0.2211], ["Ga", 0.5, 0.0, 0.2211], ["Ga", 0.6667, 0.3333, 0.2211], ["Ga", 0.8333, 0.6667, 0.2211], ["Ga", 0.8333, 0.1667, 0.2211], ["N", 0.1667, 0.6667, 0.2347], ["N", 0.3333, 1.0, 0.2347], ["N", 0.1667, 0.1667, 0.2347], ["N", 0.3333, 0.5, 0.2347], ["N", 0.5, 0.8333, 0.2347], ["N", 0.5, 0.3333, 0.2347], ["N", 0.6667, 0.6667, 0.2347], ["N", 0.8333, 1.0, 0.2347], ["N", 0.6667, 0.1667, 0.2347], ["N", 0.8333, 0.5, 0.2347], ["N", 0.0, 0.8333, 0.2347], ["N", 1.0, 0.3333, 0.2347], ["H", 0.3333, 1.0, 0.2564], ["H", 0.1667, 0.1667, 0.2564], ["H", 0.3333, 0.5, 0.2564], ["H", 0.5, 0.8333, 0.2564], ["H", 0.6667, 0.6667, 0.2564], ["H", 0.6667, 0.1667, 0.2564], ["H", 0.8333, 0.5, 0.2564], ["H", 0.0, 0.8333, 0.2564], ["H", 1.0, 0.3333, 0.2564], ["Zr", 0.9974, 0.8442, 0.9305], ["O", 0.1179, 0.2737, 0.7423], ["O", 0.6863, 0.3362, 0.6356], ["O", 0.4737, 0.0239, 0.6365], ["Zr", 0.679, 0.1395, 0.9378], ["O", 0.6273, 0.5046, 0.6822], ["O", 0.0113, 0.4973, 0.6397], ["O", 0.5105, 0.4955, 0.8085], ["Zr", 0.1762, 0.4825, 0.8348], ["Zr", 0.6039, 0.6644, 0.6657], ["Zr", 0.873, 0.2078, 0.8842], ["O", 0.54, 0.8355, 0.8518], ["O", 0.0076, 0.3477, 0.6872], ["Hf", 0.5557, 0.6785, 0.8214], ["Zr", 0.7362, 0.5099, 0.7206], ["O", 0.286, 0.8485, 0.7989], ["O", 0.3389, 0.3211, 0.7688], ["O", 0.1726, 0.0122, 0.9136], ["Zr", 0.835, 0.9979, 0.6593], ["O", 0.8789, 0.7055, 0.7295], ["O", 0.6663, 0.7787, 0.7881], ["O", 0.6525, 0.4964, 0.9138], ["O", 0.0025, 0.3263, 0.8528], ["O", 0.7028, 0.0264, 0.9061], ["Zr", 0.19, 0.1973, 0.6631], ["O", 0.0235, 0.1975, 0.9064], ["O", 0.8148, 0.1532, 0.964], ["O", 0.5101, 0.1762, 0.9151], ["O", 0.8714, 0.6764, 0.6375], ["O", 0.5381, 0.674, 0.9047], ["O", 0.5735, 0.2697, 0.8023], ["O", 0.9788, 0.6744, 0.9119], ["Zr", 0.0127, 0.6756, 0.6632], ["O", 0.1963, 0.6608, 0.686], ["O", 0.9807, 0.5114, 0.9616], ["O", 0.7785, 0.1609, 0.7426], ["O", 0.3286, 0.6294, 0.635], ["O", 0.8725, 0.3124, 0.8021], ["O", 0.7045, 0.1988, 0.8607], ["Zr", 0.9828, 0.8963, 0.7162], ["O", 0.8767, 0.9876, 0.7336], ["Zr", 0.2979, 0.9821, 0.7678], ["Zr", 0.1553, 0.192, 0.9322], ["Zr", 0.2635, 0.673, 0.7777], ["O", 0.768, 0.1055, 0.6876], ["O", 0.564, 0.8934, 0.7323], ["O", 0.3376, 0.1672, 0.9592], ["Zr", 0.6934, 0.8621, 0.88], ["O", 0.3589, 0.3421, 0.9111], ["O", 0.5148, 0.4892, 0.6364], ["O", 0.3275, 0.1706, 0.634], ["Zr", 0.7268, 0.9447, 0.765], ["O", 0.1797, 0.8249, 0.6354], ["O", 0.2576, 0.0981, 0.797], ["Zr", 0.3182, 0.9822, 0.6618], ["O", 0.4787, 0.3166, 0.8576], ["O", 0.4415, 0.6521, 0.6873], ["O", 0.1742, 0.8493, 0.9567], ["Zr", 0.3325, 0.9826, 0.9275], ["O", 0.1244, 0.2697, 0.8108], ["Hf", 0.3617, 0.8362, 0.8427], ["Zr", 0.5179, 0.1538, 0.8693], ["O", 0.0171, 0.0892, 0.6889], ["O", 0.8356, 0.6768, 0.9589], ["O", 0.021, 0.0094, 0.9589], ["O", 0.8204, 0.3171, 0.9137], ["O", 0.821, 0.8299, 0.9114], ["O", 0.0102, 0.0369, 0.6364], ["O", 0.493, 0.0975, 0.7516], ["Zr", 0.5001, 0.3375, 0.9383], ["O", 0.8738, 0.5087, 0.6868], ["O", 0.7819, 0.8208, 0.6839], ["O", 0.8355, 0.0352, 0.8562], ["O", 0.3806, 0.6841, 0.8113], ["O", 0.3562, 0.4999, 0.8534], ["O", 0.8334, 0.1682, 0.6361], ["Zr", 0.6, 0.0896, 0.7165], ["O", 0.2604, 0.8002, 0.7442], ["O", 0.4221, 0.9464, 0.6939], ["O", 0.5537, 0.5016, 0.7328], ["O", 0.1744, 0.3345, 0.6369], ["Zr", 0.3558, 0.4304, 0.7339], ["O", 0.6744, 0.8337, 0.6362], ["Zr", 0.6571, 0.6839, 0.9377], ["O", 0.3315, 0.5982, 0.7433], ["Zr", 0.491, 0.4935, 0.8796], ["O", 0.4072, 0.0344, 0.8384], ["O", 0.1372, 0.9976, 0.7472], ["O", 0.3526, 0.1702, 0.6831], ["Zr", 0.4242, 0.2952, 0.8129], ["O", 0.6915, 0.0528, 0.7948], ["Zr", 0.5316, 0.3267, 0.6602], ["Zr", 0.2158, 0.5072, 0.6655], ["O", 0.643, 0.8134, 0.9631], ["O", 0.5237, 0.5034, 0.9628], ["Zr", 0.8552, 0.502, 0.9323], ["O", 0.4887, 0.0032, 0.9587], ["O", 0.1173, 0.5193, 0.7961], ["O", 0.9248, 0.049, 0.7873], ["O", 0.2735, 0.372, 0.6896], ["Hf", 0.3677, 0.7579, 0.7131], ["Zr", 0.9487, 0.1933, 0.7181], ["Zr", 0.7073, 0.2441, 0.7791], ["O", 0.3798, 0.9347, 0.8895], ["Hf", 0.1339, 0.1633, 0.7766], ["O", 0.6405, 0.2583, 0.689], ["Zr", 0.898, 0.1637, 0.8186], ["Zr", 0.831, 0.3165, 0.6656], ["O", 0.1983, 0.6546, 0.8527], ["O", 0.1791, 0.324, 0.9618], ["O", 0.6712, 0.3308, 0.9601], ["O", 0.7455, 0.3845, 0.7478], ["O", 0.1003, 0.871, 0.6845], ["O", 0.6571, 0.6767, 0.8574]]}, "structure_after_r2scan": {"lattice_angstrom": [[9.567, 5.524, 0.0], [-9.567, 5.524, 0.0], [0.0, 0.0, 46.987]], "sites_fractional": [["Ga", 0.0022, 0.5018, 0.5995], ["Ga", 0.1674, 0.8337, 0.5965], ["Ga", 0.0016, 0.005, 0.5975], ["Ga", 0.1681, 0.3362, 0.5972], ["Ga", 0.3333, 0.6653, 0.5975], ["Ga", 0.3313, 0.1669, 0.595], ["Ga", 0.4999, 0.4998, 0.5971], ["Ga", 0.6653, 0.8348, 0.5962], ["Ga", 0.4971, 0.0038, 0.5985], ["Ga", 0.67, 0.3353, 0.5965], ["Ga", 0.8377, 0.67, 0.5991], ["Ga", 0.8338, 0.1699, 0.597], ["N", 0.1663, 0.6657, 0.5839], ["N", 0.3316, 0.0005, 0.5826], ["N", 0.1658, 0.1699, 0.5829], ["N", 0.3351, 0.4997, 0.583], ["N", 0.4983, 0.8363, 0.5844], ["N", 0.5021, 0.3341, 0.5835], ["N", 0.669, 0.6679, 0.5844], ["N", 0.8332, 0.0022, 0.5836], ["N", 0.6658, 0.1668, 0.5836], ["N", 0.8372, 0.503, 0.5843], ["N", 0.0014, 0.8379, 0.5841], ["N", 0.0013, 0.3367, 0.5842], ["Ga", 0.1662, 0.6659, 0.5423], ["Ga", 0.3332, 0.9997, 0.5416], ["Ga", 0.1661, 0.1671, 0.5417], ["Ga", 0.3335, 0.4998, 0.5419], ["Ga", 0.4993, 0.834, 0.5424], ["Ga", 0.5006, 0.3337, 0.5419], ["Ga", 0.6675, 0.6666, 0.5424], ["Ga", 0.8336, 0.0006, 0.5421], ["Ga", 0.6662, 0.1662, 0.5421], ["Ga", 0.8347, 0.5009, 0.5425], ["Ga", 0.0, 0.834, 0.5424], ["Ga", 0.0004, 0.3344, 0.5424], ["N", 0.0, 0.5, 0.5282], ["N", 0.1667, 0.8333, 0.5282], ["N", 0.0, 0.0, 0.5282], ["N", 0.1667, 0.3333, 0.5282], ["N", 0.3333, 0.6667, 0.5282], ["N", 0.3333, 0.1667, 0.5282], ["N", 0.5, 0.5, 0.5282], ["N", 0.6667, 0.8333, 0.5282], ["N", 0.5, 0.0, 0.5282], ["N", 0.6667, 0.3333, 0.5282], ["N", 0.8333, 0.6667, 0.5282], ["N", 0.8333, 0.1667, 0.5282], ["Ga", 0.0, 0.5, 0.4866], ["Ga", 0.1667, 0.8333, 0.4866], ["Ga", 0.0, 0.0, 0.4866], ["Ga", 0.1667, 0.3333, 0.4866], ["Ga", 0.3333, 0.6667, 0.4866], ["Ga", 0.3333, 0.1667, 0.4866], ["Ga", 0.5, 0.5, 0.4866], ["Ga", 0.6667, 0.8333, 0.4866], ["Ga", 0.5, 0.0, 0.4866], ["Ga", 0.6667, 0.3333, 0.4866], ["Ga", 0.8333, 0.6667, 0.4866], ["Ga", 0.8333, 0.1667, 0.4866], ["N", 0.1667, 0.6667, 0.473], ["N", 0.3333, 1.0, 0.473], ["N", 0.1667, 0.1667, 0.473], ["N", 0.3333, 0.5, 0.473], ["N", 0.5, 0.8333, 0.473], ["N", 0.5, 0.3333, 0.473], ["N", 0.6667, 0.6667, 0.473], ["N", 0.8333, 1.0, 0.473], ["N", 0.6667, 0.1667, 0.473], ["N", 0.8333, 0.5, 0.473], ["N", 0.0, 0.8333, 0.473], ["N", 1.0, 0.3333, 0.473], ["Ga", 0.1667, 0.6667, 0.4313], ["Ga", 0.3333, 1.0, 0.4313], ["Ga", 0.1667, 0.1667, 0.4313], ["Ga", 0.3333, 0.5, 0.4313], ["Ga", 0.5, 0.8333, 0.4313], ["Ga", 0.5, 0.3333, 0.4313], ["Ga", 0.6667, 0.6667, 0.4313], ["Ga", 0.8333, 1.0, 0.4313], ["Ga", 0.6667, 0.1667, 0.4313], ["Ga", 0.8333, 0.5, 0.4313], ["Ga", 0.0, 0.8333, 0.4313], ["Ga", 1.0, 0.3333, 0.4313], ["N", 0.0, 0.5, 0.4177], ["N", 0.1667, 0.8333, 0.4177], ["N", 0.0, 0.0, 0.4177], ["N", 0.1667, 0.3333, 0.4177], ["N", 0.3333, 0.6667, 0.4177], ["N", 0.3333, 0.1667, 0.4177], ["N", 0.5, 0.5, 0.4177], ["N", 0.6667, 0.8333, 0.4177], ["N", 0.5, 0.0, 0.4177], ["N", 0.6667, 0.3333, 0.4177], ["N", 0.8333, 0.6667, 0.4177], ["N", 0.8333, 0.1667, 0.4177], ["Ga", 0.0, 0.5, 0.376], ["Ga", 0.1667, 0.8333, 0.376], ["Ga", 0.0, 0.0, 0.376], ["Ga", 0.1667, 0.3333, 0.376], ["Ga", 0.3333, 0.6667, 0.376], ["Ga", 0.3333, 0.1667, 0.376], ["Ga", 0.5, 0.5, 0.376], ["Ga", 0.6667, 0.8333, 0.376], ["Ga", 0.5, 0.0, 0.376], ["Ga", 0.6667, 0.3333, 0.376], ["Ga", 0.8333, 0.6667, 0.376], ["Ga", 0.8333, 0.1667, 0.376], ["N", 0.1667, 0.6667, 0.3624], ["N", 0.3333, 1.0, 0.3624], ["N", 0.1667, 0.1667, 0.3624], ["N", 0.3333, 0.5, 0.3624], ["N", 0.5, 0.8333, 0.3624], ["N", 0.5, 0.3333, 0.3624], ["N", 0.6667, 0.6667, 0.3624], ["N", 0.8333, 1.0, 0.3624], ["N", 0.6667, 0.1667, 0.3624], ["N", 0.8333, 0.5, 0.3624], ["N", 0.0, 0.8333, 0.3624], ["N", 1.0, 0.3333, 0.3624], ["H", 0.3333, 1.0, 0.3407], ["H", 0.1667, 0.1667, 0.3407], ["H", 0.3333, 0.5, 0.3407], ["H", 0.5, 0.8333, 0.3407], ["H", 0.6667, 0.6667, 0.3407], ["H", 0.6667, 0.1667, 0.3407], ["H", 0.8333, 0.5, 0.3407], ["H", 0.0, 0.8333, 0.3407], ["H", 1.0, 0.3333, 0.3407], ["Ga", 0.9971, 0.497, 0.9988], ["Ga", 0.1657, 0.8346, 0.9975], ["Ga", 0.0015, 0.0015, 0.9981], ["Ga", 0.1654, 0.331, 0.9994], ["Ga", 0.3342, 0.6672, 0.0063], ["Ga", 0.3311, 0.1651, 0.999], ["Ga", 0.5025, 0.4986, 0.0005], ["Ga", 0.6671, 0.8336, 0.0006], ["Ga", 0.4983, 0.0015, 0.9992], ["Ga", 0.6681, 0.3322, 0.9992], ["Ga", 0.8331, 0.6662, 0.9991], ["Ga", 0.8337, 0.1655, 0.0005], ["N", 0.1656, 0.667, 0.0125], ["N", 0.3313, 0.9986, 0.0129], ["N", 0.1671, 0.1656, 0.0137], ["N", 0.3347, 0.4998, 0.0133], ["N", 0.4998, 0.8364, 0.0139], ["N", 0.4996, 0.33, 0.0133], ["N", 0.6676, 0.6658, 0.0141], ["N", 0.8351, 0.9989, 0.0135], ["N", 0.6648, 0.1656, 0.0137], ["N", 0.8318, 0.4997, 0.0133], ["N", 0.9999, 0.8327, 0.0125], ["N", 0.0009, 0.334, 0.0134], ["Ga", 0.1645, 0.667, 0.0552], ["Ga", 0.3329, 1.0, 0.0545], ["Ga", 0.1666, 0.1658, 0.0548], ["Ga", 0.3334, 0.4981, 0.0557], ["Ga", 0.5017, 0.8358, 0.0559], ["Ga", 0.5, 0.3321, 0.0548], ["Ga", 0.6676, 0.6665, 0.0552], ["Ga", 0.8346, 0.0002, 0.0549], ["Ga", 0.6663, 0.1669, 0.055], ["Ga", 0.8324, 0.5, 0.0548], ["Ga", 0.9998, 0.8336, 0.0543], ["Ga", 0.0001, 0.3335, 0.0549], ["N", 0.0, 0.5, 0.0689], ["N", 0.1667, 0.8333, 0.0689], ["N", 0.0, 0.0, 0.0689], ["N", 0.1667, 0.3333, 0.0689], ["N", 0.3333, 0.6667, 0.0689], ["N", 0.3333, 0.1667, 0.0689], ["N", 0.5, 0.5, 0.0689], ["N", 0.6667, 0.8333, 0.0689], ["N", 0.5, 0.0, 0.0689], ["N", 0.6667, 0.3333, 0.0689], ["N", 0.8333, 0.6667, 0.0689], ["N", 0.8333, 0.1667, 0.0689], ["Ga", 0.0, 0.5, 0.1105], ["Ga", 0.1667, 0.8333, 0.1105], ["Ga", 0.0, 0.0, 0.1105], ["Ga", 0.1667, 0.3333, 0.1105], ["Ga", 0.3333, 0.6667, 0.1105], ["Ga", 0.3333, 0.1667, 0.1105], ["Ga", 0.5, 0.5, 0.1105], ["Ga", 0.6667, 0.8333, 0.1105], ["Ga", 0.5, 0.0, 0.1105], ["Ga", 0.6667, 0.3333, 0.1105], ["Ga", 0.8333, 0.6667, 0.1105], ["Ga", 0.8333, 0.1667, 0.1105], ["N", 0.1667, 0.6667, 0.1242], ["N", 0.3333, 1.0, 0.1242], ["N", 0.1667, 0.1667, 0.1242], ["N", 0.3333, 0.5, 0.1242], ["N", 0.5, 0.8333, 0.1242], ["N", 0.5, 0.3333, 0.1242], ["N", 0.6667, 0.6667, 0.1242], ["N", 0.8333, 1.0, 0.1242], ["N", 0.6667, 0.1667, 0.1242], ["N", 0.8333, 0.5, 0.1242], ["N", 0.0, 0.8333, 0.1242], ["N", 1.0, 0.3333, 0.1242], ["Ga", 0.1667, 0.6667, 0.1658], ["Ga", 0.3333, 1.0, 0.1658], ["Ga", 0.1667, 0.1667, 0.1658], ["Ga", 0.3333, 0.5, 0.1658], ["Ga", 0.5, 0.8333, 0.1658], ["Ga", 0.5, 0.3333, 0.1658], ["Ga", 0.6667, 0.6667, 0.1658], ["Ga", 0.8333, 1.0, 0.1658], ["Ga", 0.6667, 0.1667, 0.1658], ["Ga", 0.8333, 0.5, 0.1658], ["Ga", 0.0, 0.8333, 0.1658], ["Ga", 1.0, 0.3333, 0.1658], ["N", 0.0, 0.5, 0.1794], ["N", 0.1667, 0.8333, 0.1794], ["N", 0.0, 0.0, 0.1794], ["N", 0.1667, 0.3333, 0.1794], ["N", 0.3333, 0.6667, 0.1794], ["N", 0.3333, 0.1667, 0.1794], ["N", 0.5, 0.5, 0.1794], ["N", 0.6667, 0.8333, 0.1794], ["N", 0.5, 0.0, 0.1794], ["N", 0.6667, 0.3333, 0.1794], ["N", 0.8333, 0.6667, 0.1794], ["N", 0.8333, 0.1667, 0.1794], ["Ga", 0.0, 0.5, 0.2211], ["Ga", 0.1667, 0.8333, 0.2211], ["Ga", 0.0, 0.0, 0.2211], ["Ga", 0.1667, 0.3333, 0.2211], ["Ga", 0.3333, 0.6667, 0.2211], ["Ga", 0.3333, 0.1667, 0.2211], ["Ga", 0.5, 0.5, 0.2211], ["Ga", 0.6667, 0.8333, 0.2211], ["Ga", 0.5, 0.0, 0.2211], ["Ga", 0.6667, 0.3333, 0.2211], ["Ga", 0.8333, 0.6667, 0.2211], ["Ga", 0.8333, 0.1667, 0.2211], ["N", 0.1667, 0.6667, 0.2347], ["N", 0.3333, 1.0, 0.2347], ["N", 0.1667, 0.1667, 0.2347], ["N", 0.3333, 0.5, 0.2347], ["N", 0.5, 0.8333, 0.2347], ["N", 0.5, 0.3333, 0.2347], ["N", 0.6667, 0.6667, 0.2347], ["N", 0.8333, 1.0, 0.2347], ["N", 0.6667, 0.1667, 0.2347], ["N", 0.8333, 0.5, 0.2347], ["N", 0.0, 0.8333, 0.2347], ["N", 1.0, 0.3333, 0.2347], ["H", 0.3333, 1.0, 0.2564], ["H", 0.1667, 0.1667, 0.2564], ["H", 0.3333, 0.5, 0.2564], ["H", 0.5, 0.8333, 0.2564], ["H", 0.6667, 0.6667, 0.2564], ["H", 0.6667, 0.1667, 0.2564], ["H", 0.8333, 0.5, 0.2564], ["H", 0.0, 0.8333, 0.2564], ["H", 1.0, 0.3333, 0.2564], ["Zr", 0.993, 0.8396, 0.9308], ["O", 0.1154, 0.2702, 0.7415], ["O", 0.6786, 0.3379, 0.6364], ["O", 0.4684, 0.0219, 0.6365], ["Zr", 0.6726, 0.1312, 0.9355], ["O", 0.6251, 0.5166, 0.6823], ["O", 0.0071, 0.5002, 0.6402], ["O", 0.5644, 0.5099, 0.8039], ["Zr", 0.1757, 0.474, 0.83], ["Zr", 0.5944, 0.6708, 0.6657], ["Zr", 0.8835, 0.2045, 0.8842], ["O", 0.5304, 0.8176, 0.8534], ["O", 0.0019, 0.3529, 0.688], ["Hf", 0.5533, 0.6688, 0.8194], ["Zr", 0.7246, 0.5098, 0.721], ["O", 0.2915, 0.8632, 0.7984], ["O", 0.324, 0.3508, 0.7744], ["O", 0.1698, 0.0028, 0.914], ["Zr", 0.8295, 0.0042, 0.6597], ["O", 0.8638, 0.7083, 0.729], ["O", 0.6602, 0.7904, 0.7884], ["O", 0.6501, 0.4924, 0.9125], ["O", 0.005, 0.3275, 0.8534], ["O", 0.7002, 0.0205, 0.9046], ["Zr", 0.1837, 0.2011, 0.6639], ["O", 0.0256, 0.1876, 0.9067], ["O", 0.8076, 0.1493, 0.9627], ["O", 0.506, 0.16, 0.9113], ["O", 0.8684, 0.6792, 0.6376], ["O", 0.5308, 0.6649, 0.905], ["O", 0.5504, 0.2423, 0.8128], ["O", 0.976, 0.6712, 0.9119], ["Zr", 0.008, 0.6819, 0.6642], ["O", 0.1909, 0.668, 0.6857], ["O", 0.9785, 0.5034, 0.9609], ["O", 0.7713, 0.1717, 0.7437], ["O", 0.3297, 0.6328, 0.6354], ["O", 0.8603, 0.3207, 0.8019], ["O", 0.7283, 0.1858, 0.8534], ["Zr", 0.9733, 0.9012, 0.7171], ["O", 0.8654, 0.9927, 0.7335], ["Zr", 0.2929, 0.9897, 0.769], ["Zr", 0.1604, 0.189, 0.9327], ["Zr", 0.2596, 0.6867, 0.7791], ["O", 0.7609, 0.1144, 0.6884], ["O", 0.5558, 0.9032, 0.7332], ["O", 0.3389, 0.1681, 0.9589], ["Zr", 0.7009, 0.8588, 0.8792], ["O", 0.3563, 0.3365, 0.9104], ["O", 0.5102, 0.4928, 0.6365], ["O", 0.3219, 0.1699, 0.6344], ["Zr", 0.7183, 0.9554, 0.7652], ["O", 0.1742, 0.8285, 0.6358], ["O", 0.2637, 0.1212, 0.797], ["Zr", 0.3148, 0.9883, 0.6614], ["O", 0.5013, 0.3394, 0.8577], ["O", 0.4353, 0.66, 0.6881], ["O", 0.1685, 0.8465, 0.9583], ["Zr", 0.3269, 0.9717, 0.9296], ["O", 0.1059, 0.2718, 0.811], ["Hf", 0.3556, 0.82, 0.8612], ["Zr", 0.5542, 0.1878, 0.8574], ["O", 0.0083, 0.095, 0.6892], ["O", 0.8322, 0.6714, 0.9588], ["O", 0.0207, 0.0069, 0.9591], ["O", 0.8158, 0.3117, 0.9113], ["O", 0.8159, 0.8224, 0.9117], ["O", 0.004, 0.0393, 0.6367], ["O", 0.4889, 0.1111, 0.7531], ["Zr", 0.5015, 0.3248, 0.9352], ["O", 0.8691, 0.5127, 0.6875], ["O", 0.7716, 0.8277, 0.6841], ["O", 0.8416, 0.0256, 0.857], ["O", 0.3682, 0.6393, 0.8065], ["O", 0.3658, 0.4651, 0.8445], ["O", 0.8297, 0.1733, 0.6364], ["Zr", 0.5935, 0.0994, 0.7173], ["O", 0.2558, 0.8121, 0.744], ["O", 0.418, 0.9575, 0.6943], ["O", 0.532, 0.4836, 0.7321], ["O", 0.1706, 0.3377, 0.6371], ["Zr", 0.3406, 0.4365, 0.7353], ["O", 0.6717, 0.8397, 0.6359], ["Zr", 0.6497, 0.6738, 0.9378], ["O", 0.3196, 0.6057, 0.7428], ["Zr", 0.4912, 0.4941, 0.8793], ["O", 0.3917, 0.0098, 0.8522], ["O", 0.1229, 0.0004, 0.7492], ["O", 0.3469, 0.1782, 0.6834], ["Zr", 0.4189, 0.3278, 0.814], ["O", 0.6774, 0.0603, 0.7954], ["Zr", 0.5271, 0.336, 0.6612], ["Zr", 0.2105, 0.5124, 0.6658], ["O", 0.6361, 0.8036, 0.9631], ["O", 0.5219, 0.4906, 0.9617], ["Zr", 0.8554, 0.4966, 0.9315], ["O", 0.4888, 0.0052, 0.9594], ["O", 0.1044, 0.5353, 0.7969], ["O", 0.913, 0.0597, 0.7873], ["O", 0.2658, 0.3789, 0.6897], ["Hf", 0.3606, 0.7664, 0.7135], ["Zr", 0.9393, 0.1989, 0.7188], ["Zr", 0.6868, 0.2485, 0.7816], ["O", 0.3452, 0.8499, 0.9022], ["Hf", 0.1235, 0.1665, 0.7775], ["O", 0.6362, 0.2712, 0.6906], ["Zr", 0.8773, 0.1692, 0.8196], ["Zr", 0.8261, 0.3228, 0.6662], ["O", 0.2046, 0.631, 0.8551], ["O", 0.1763, 0.3208, 0.9616], ["O", 0.6699, 0.3266, 0.9588], ["O", 0.7271, 0.3895, 0.7508], ["O", 0.0916, 0.8767, 0.6851], ["O", 0.6524, 0.6702, 0.857]]}, "definitions": "The barrier for holes is the channel's valence edge less the insulator's, and that for electrons is the insulator's conduction edge less the channel's. By our own rule, the glass's valence edge passes over one filled level for every 20 anions, which in oxides usually puts it 0.2 to 0.7 eV under the highest, and with nitrogen can put it further. Its conduction edge passes over up to as many empty levels that are spread over fewer than ten atoms.", "notes_on_the_results": {"known_limit": "Against 12 measured cases on GaN and SiC, ten of this method's conduction edges were within about 0.8 eV, as often high as low. MgO's was about 3 eV too low, and that of an oxide of Al and Ti 1.5 eV too high. So a change in the barrier for electrons between insulators was no better than predicting none. "}, "run_times": ["r²SCAN and HSE06 on the channel's crystal (4 atoms): 11 s on 16 vCPUs (Intel Xeon).", "melt, quench and vibrations of the glass with PET-MAD, 6 runs (99 atoms): 2,124 to 2,845 s each on 4 vCPUs (AMD EPYC).", "r²SCAN relaxation of the glass in the DFT code, 6 runs (99 atoms): 138 to 307 s each on 16 vCPUs (AMD EPYC).", "levels of the glass in the DFT code, once with HSE06 and twice with dielectric-dependent PBE0, 6 runs (99 atoms): 221 to 571 s each on 16 vCPUs (AMD EPYC, Intel Xeon).", "melt and quench of the insulator on the channel with PET-MAD, 10 runs (282 atoms): 1,167 to 2,170 s each on 16 vCPUs (AMD EPYC, Intel Xeon).", "r²SCAN relaxation of the stack in the DFT code, 10 runs (372 atoms): 311 to 715 s each on 16 vCPUs (AMD EPYC, Intel Xeon)."]}